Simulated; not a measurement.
{"formula": "Co13Ni16", "space_group": "I-43m", "property": "Bader charges", "method": {"name": "r²SCAN, with Bader's analysis of the density", "program": "our DFT code", "known_error": "In our tests on over 100 crystals, our DFT code's and VASP's mean charges of an element differed by 0.01 e in the median, and by about 0.3 e at most, in perchlorates, where our DFT code's match a calculation with all the electrons."}, "notes": ["Sites are numbered by element in the order of the structure's list, and are given only where an element's atoms differ by 0.05 e or more.", "A Bader charge is not an oxidation state: in a salt it's usually smaller, and in an alloy it also counts how the atoms share the space.", "Our own script averages the atoms' charges, and gives any maximum of the density on a bond between two like atoms of a non-metal or metalloid to those atoms.", "Electrons between the atoms, as in an electride, count as an atom's unless the density has a maximum there.", "The remaining notes are on the crystal's structure and ground state.", "r²SCAN puts the magnetic metals Cr, Fe and Co too low in energy beside many of their compounds, so one that has been made can seem unstable, most of all where that element is among its competing phases.", "r²SCAN can give a metal moments that are too large, or that the real one lacks, and can choose the wrong order."], "structure": {"cell": {"a": 8.556}, "sites": [["Co", "2a", 0, 0, 0], ["Co", "24g", 0.0917, 0.0917, 0.2808], ["Ni", "8c", 0.3241, 0.3241, 0.3241], ["Ni", "24g", 0.1421, 0.1421, 0.5402]], "relaxed_in": "r²SCAN", "starting_structure": "a calculated one from the Open Quantum Materials Database"}, "values": {"mean_charges_e": {"Co": 0.08, "Ni": -0.07}, "charges_of_unlike_sites_e": {"Co1": 0.24, "Co2": 0.07, "Ni1": -0.02, "Ni2": -0.08}, "mean_basin_volumes_Å3": {"Co": 10.5, "Ni": 11.1}}, "ground_state": {"method": "r²SCAN", "program": "our DFT code", "energy_above_hull_meV_per_atom": 83, "magnetic_order": "ferromagnetic"}, "run_times": {"this_property": ["Our DFT code, r²SCAN single point with Bader charges (29 atoms, 7×7×7 k-mesh, spin-polarised): 2.5 min on 16 vCPUs (Intel Xeon)."]}}